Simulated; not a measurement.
{"formula": "Mn2O(PO4)", "space_group": "Pnma", "property": "relaxed structure and formation energy", "method": {"name": "r²SCAN+U (U = 1.7 eV on Mn)", "program": "dft", "known_error": "On oxides and halides with a U in our tests, it missed measured formation enthalpies by 0.03 eV per atom and volumes by 1% on average. Its competing phases and elements may have used any of our builds. Put on one zero, their energies agreed within 0.13 meV per atom in nine of ten, but about one magnetic run in fifty ended in another state."}, "notes": ["A learned potential took the relaxation's first steps, and DFT finished it. No distortion of lower symmetry was looked for, except any that an order of spins or orbitals brings, so the crystal may be unstable against one.", "The hull is built from a list of measured and predicted phases of these elements, in the same method. Most of those were relaxed by a learned potential and then loosely by DFT, which in a few left the potential's cell as it was.", "The energies of the metals with a U, and of O₂, F₂ and Cl₂, each have a shift that is fitted to measured formation enthalpies.", "A label such as Mn1 counts that element's sites, in the structure's order.", "The formation energy is relative to Mn's fitted energy, black P (measured enthalpies usually start from red P or else from white P, which lies higher) and O₂'s fitted energy.", "Its gap is called direct or indirect in the zone of the magnetic cell, which is twice as large as the crystal's primitive cell and folds its bands.", "In our tests on oxides, the gap in r²SCAN with a U missed measured ones by 0.5 eV on average, and was about as often too wide as too narrow.", "r²SCAN+U can choose the wrong magnetic order, or give one to a crystal that really has none."], "caution": "Some of these results are doubtful; see the notes after them.", "structure": {"cell": {"a": 8.109, "b": 6.143, "c": 7.717}, "sites": [["Mn", "4a", 0, 0, 0], ["Mn", "4c", 0.1496, 0.25, 0.3796], ["P", "4c", 0.3184, 0.25, 0.8312], ["O", "4c", 0.048, 0.25, 0.1376], ["O", "4c", 0.3628, 0.25, 0.6358], ["O", "4c", 0.4733, 0.25, 0.9387], ["O", "8d", 0.2145, 0.0428, 0.865]], "relaxed_in": "r²SCAN+U (U = 1.7 eV on Mn)", "before_relaxation": {"source": "a calculated one from the Materials Project", "space_group": "Pnma", "cell": {"a": 8.083, "b": 6.133, "c": 7.672}, "sites": [["Mn", "4a", 0, 0, 0], ["Mn", "4c", 0.1509, 0.25, 0.3789], ["P", "4c", 0.3205, 0.25, 0.8321], ["O", "4c", 0.0479, 0.25, 0.1401], ["O", "4c", 0.3646, 0.25, 0.6359], ["O", "4c", 0.4759, 0.25, 0.9394], ["O", "8d", 0.2166, 0.043, 0.8665]]}}, "values": {"formation_energy_eV_per_atom": -2.321, "energy_above_hull_meV_per_atom": 4, "band_gap_eV": 1.32, "gap_is_direct": true, "least_direct_gap_eV": 1.32, "density_g_per_cm3": 3.82, "volume_Å3_per_atom": 12.01, "magnetic_order": "antiferromagnetic", "kind_of_order_is_decided_in_this_method": true, "net_moment_μB_per_formula_unit": 0.0, "dimensions_of_bonding": 3, "is_polar": false, "nearest_neighbours_Å": {"P–O": 1.5, "Mn–O": 1.91}, "neighbours": {"Mn1": "6 O (2 at 1.91, 2 at 2.04 and 2 at 2.17 Å) [MnO₆ octahedron, uneven bonds, angles 79 to 101°]", "Mn2": "5 O (4 at 2.00 to 2.11 and 1 at 2.63 Å)", "P": "4 O (1 at 1.50 and 3 at 1.55 Å)", "O1": "3 Mn (2 at 1.91 and 1 at 2.04 Å)", "O2": "1 P at 1.55 Å and 3 Mn (2 at 2.17 and 1 at 2.63 Å)", "O3": "1 P at 1.50 Å and 1 Mn at 2.00 Å (P–O–Mn 169°)", "O4": "1 P at 1.55 Å and 2 Mn at 2.04 and 2.11 Å"}, "shortest_distances_of_other_pairs_Å": {"Mn–Mn": 3.07}, "lowest_mixture_of_other_formulas": [{"formula": "Mn2P2O7", "space_group": "C2/m", "share_of_atoms": 0.458, "formation_energy_eV_per_atom": -2.459}, {"formula": "Mn7O8(PO4)", "space_group": "I4_1/acd", "share_of_atoms": 0.417, "formation_energy_eV_per_atom": -2.173, "structure_is_by_analogy": true}, {"formula": "MnPO4", "space_group": "P2_1/c", "share_of_atoms": 0.125, "formation_energy_eV_per_atom": -2.34, "structure_is_by_analogy": true}], "energy_above_that_mixture_meV_per_atom": 4}, "notes_on_the_results": {"notes": ["Through its 6 O, Mn1 shares edges with 4 Mn, and corners with 2 Mn (Mn–O–Mn 126°) and 4 P. Through its 5 O, Mn2 shares edges with 2 Mn, and corners with 2 Mn (Mn–O–Mn 126°) and 4 P. Through its 4 O, P shares corners with 8 Mn.", "Another structure of this formula, one from the Materials Project in space group P-1, lies 3 meV per atom below the crystal, which counts as a tie, and its volume is about 7% smaller.", "Occupations of the d shells' natural orbitals, out of 1 for each spin, with U = 1.7 eV on Mn: Mn1, majority 1.00, 0.99 × 3, 0.51 and minority 0.22, 0.12, 0.09, 0.06, 0.04; Mn2, majority 1.00, 0.99 × 3, 0.97 and minority 0.08, 0.06, 0.05, 0.03 × 2.", "The electrons with a U may settle in several states, and this is the lowest that a search found in this cell."]}, "run_times": {"relaxation_and_ground_state": ["The learned potential PET-OMat, first guess at the structure, which DFT may not use (32 atoms): 12 s on 4 vCPUs (AMD EPYC).", "r²SCAN+U single point, 22 runs (32 atoms, spin-polarised): from 21 s (16 k-points, light settings) to 37 s (24 k-points) on 4 vCPUs (AMD EPYC), summing to 11 min.", "r²SCAN+U single point, 24 runs (spin-polarised): from 10 s (32 atoms, 16 k-points, light settings) to 96 s (64 atoms, 60 k-points) on 16 vCPUs, summing to 8.6 min.", "r²SCAN+U search for the lowest filling of the orbitals, 2 runs (spin-polarised, light settings): 90 s (32 atoms, 8 k-points) and 91 s (64 atoms, 4 k-points) on 4 vCPUs (AMD EPYC).", "r²SCAN+U relaxation, 5 runs (32 atoms, 24 k-points, spin-polarised): from 21 s (6 steps) to 42 s (7 steps) on 16 vCPUs (AMD EPYC), summing to 2.5 min.", "r²SCAN+U single point with band energies, 3 runs (64 atoms, 60 k-points, spin-polarised): from 1.7 min (bands at 12 k-points) to 4.5 min (bands at 82 k-points) on 16 vCPUs (AMD EPYC), summing to 8.9 min.", "Together these used 6.3 vCPU-hours."]}}